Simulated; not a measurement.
{"fragment": "SiHCl2", "formula": "SiHCl2", "face": "CsCl-type RuSi(110)", "about": "Part of a network of reactions for the thermal atomic layer deposition of RuSi on itself. The slab was cut from the crystal at rev-vdW-DF2's lattice (a = 2.931 Å), and is 6.3 Å thick, with its lowest 50% of atoms held and Ru and Si outermost. In rev-vdW-DF2 it had the lowest surface energy of 8 endings of 5 low-index faces that aren't polar, each in its smallest cell, at chemical potentials midway between those of the film's equilibria with its two neighbouring solids. In rev-vdW-DF2's tests of this slab with Cl, CO and an adatom, a finer k-mesh than the energies' moved an energy of adsorption by up to 0.03 eV (1.5%), a wider cell (where the site was the same) by 0.02 eV (1.1%), and more held layers by 0.04 eV (2.2%), where the percentages are of those energies' mean size. The film is taken to be this form of the crystal, though it may grow in another, or be amorphous.", "method": "Plane-wave PAW DFT. rev-vdW-DF2 made the structures and vibrations, from starts that learned potentials proposed, and r²SCAN+rVV10, optB88-vdW and RPBE are single points on those structures. optB88-vdW is close kin to rev-vdW-DF2, so their agreement shows little, and RPBE has no dispersion, so it binds large fragments too weakly. A star marks what is adsorbed. Each fragment is alone in its cell on a clean face, where a film that grows is crowded and rough. Energies are electronic, with no zero-point energy unless they say so. The slab is Ru32Si32, with its lowest 32 atoms held, in a cell of 0.97 nm² by 22.5 Å, with a dipole correction. Its k-mesh is 2×2 shifted for structures and 3×3 for energies, which are extrapolated from a Gaussian smearing of 0.2 eV. Each energy had a search for lower electronic states. rev-vdW-DF2's also tested for a magnet, and the other methods have spin only where it found one. Free molecules and solids were relaxed in rev-vdW-DF2 too, in cells and meshes of their own, and each method has one cutoff for them and the slab. Atoms count as bonded within 1.22 times the sum of their covalent radii plus 0.1 Å, and hollows of different stacking aren't told apart. Wavenumbers are with the slab held still, so by the reduced mass the stretch of a bond to one of its atoms is too low, by up to about half where that atom is much the lighter.", "search": "The learned potential PET-MAD relaxed 112 starts, which were made by docking it at random sites. It then tried 64 changes to the lowest. Another learned potential relaxed 144 more starts. DFT relaxed 4 of the proposed structures.", "known_errors": ["Against 9 binding energies of H, O and small molecules on Ru, Rh and Ir, derived from measurements, the mean absolute error was 0.33 eV (29% of the mean size) in rev-vdW-DF2, 0.49 (43%) in r²SCAN+rVV10, 0.33 (29%) in optB88-vdW and 0.29 (25%) in RPBE. In rev-vdW-DF2, all of them were too strong. RPBE's error is mostly that of NH₃ and two alkanes, which it binds too weakly or not at all. In rev-vdW-DF2, 7 differences between them of over 0.2 eV (0.61 on average) were 25% off, and 100% had the right sign. So rev-vdW-DF2 missed our pass mark (0.2 eV and 25%, with differences under 50% off and 85% right in sign). Trends between faces are barely tested. No measured case had a halogen, a precursor or a large ligand, or was on Mo or a compound.", "A random 75 early fragments were searched again, about three times as hard and from another seed. In rev-vdW-DF2 that found a state over 0.1 eV lower (3% of a mean formation energy) in 6 of them, by at most 0.8 eV. The larger ones among them had had about 50 to 65 starts on PET-MAD, where later ones have 112."], "first_starts_that_became_something_else_on_PET-MAD": {"SiCl2* + H*": 2, "SiHCl* + Cl*": 2}, "formation_energy_eV": {"reaction": "2 HCl(g) + SiH4(g) → SiHCl2* + 2.5 H2(g)", "rev-vdW-DF2": -3.1, "r²SCAN+rVV10": -3.28, "optB88-vdW": -3.05, "RPBE": -2.16, "range": "1.12 eV, 39% of their mean size (0.23 eV without RPBE)", "signs": "agree"}, "in_rev-vdW-DF2": {"bonded": "Si to 2 Ru; H to 1 Ru", "bonds_to_the_slab_Å": {"Si2–Ru(s)": [2.37, 2.54], "H3–Ru(s)": [1.71]}, "own_bonds_Å": {"Cl1–Si2": 2.09, "Si2–H3": 1.76, "Si2–Cl4": 2.09}, "bader_charge_e": -0.02, "bader_charges_e": {"Cl1": -0.73, "Si2": 1.83, "H3": -0.39, "Cl4": -0.73}, "work_function_eV": {"clean": 5.14, "with_it": 5.47}, "d_band_centre_of_the_bonded_atoms_when_clean_eV": -1.33, "largest_move_of_a_slab_atom_Å": 0.17, "wavenumbers_cm-1": "44 67 67 132 136 209 259 474 499 505 936 1648", "poses_and_their_eV_above_it_on_the_structures_mesh": [["Si to 2 Ru; H to 1 Ru", 0.0], ["Si to 1 Ru; Cl to 1 Ru", 0.15], ["Cl to 1 Ru; Si to 1 Ru", 0.15]], "structure_Å": "Cl1 0.00 0.00 3.26; Si2 1.33 -0.93 1.95; H3 2.34 0.49 1.73; Cl4 2.66 -1.88 3.26; Ru(s) 2.29 0.41 0.02; Ru(s) 0.61 -1.95 -0.06"}, "run_times": ["a search for a fragment's poses with the learned potential PET-MAD (68 atoms): 302 s on 16 vCPUs (AMD EPYC).", "relaxations with a learned potential, and not DFT (68 atoms): 15 s on one shared H100.", "rev-vdW-DF2 relaxation of a slab, 5 runs (64 to 68 atoms): 22 to 101 s each on 16 vCPUs (AMD EPYC).", "rev-vdW-DF2 single point on a slab, with a search for lower electronic states, 3 runs (64 to 68 atoms): 13 to 199 s each on 16 vCPUs (AMD EPYC).", "r²SCAN+rVV10 single point on a slab, with a search for lower electronic states, 2 runs (64 to 68 atoms): 57 to 127 s each on 16 vCPUs (AMD EPYC).", "optB88-vdW single point on a slab, with a search for lower electronic states, 2 runs (64 to 68 atoms): 25 to 37 s each on 16 vCPUs (AMD EPYC).", "RPBE single point on a slab, with a search for lower electronic states, 2 runs (64 to 68 atoms): 15 to 35 s each on 16 vCPUs (AMD EPYC).", "rev-vdW-DF2 force constants of an adsorbate by finite differences in the DFT code (68 atoms): 330 s on 16 vCPUs (AMD EPYC)."]}